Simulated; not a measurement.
{"property": "capture of carriers at a defect's level", "host": "β-Ga₂O₃", "formula": "Ga2O3", "space_group": "C2/m", "defect": "Ca on a site of Ga", "symbol": "Ca_Ga", "level": "(+1/0)", "lies_on": "site 2 of Ga's 2 kinds (6 O at a mean 2.00 Å in the crystal)", "series": ["Capture at the levels of Ca_Ga in β-Ga₂O₃", "Capture at the (+1/0) level of Ca_Ga in β-Ga₂O₃, alone and with a neighbouring defect", "Capture at the (+1/0) level of defects on a site of Ga in β-Ga₂O₃", "Capture at the (+1/0) level of Ca on a cation's site, in several hosts"], "method": "Every value is calculated by DFT, and not measured, in our plane-wave PAW DFT code. Each is under its method's name: the screened hybrid HSE06; DD-r²SCAN, which is r²SCAN with a share of 1/ε∞ = 0.265 of unscreened exact exchange; the middle-range hybrid HISS; or plain r²SCAN, whose gap is too narrow. The cell has 170 sites, on r²SCAN's lattice, with one mean-value k-point and smooth cutoffs centred on 510 eV (HSE06 and HISS) and 540 eV (DD-r²SCAN and r²SCAN). Each charge's start came from a search of many sites, shapes and spins in r²SCAN and HSE06, on an earlier build. HSE06 relaxed those starts. To find two states that a downhill path joins, one charge's structure is then given the other charge and relaxed. Each method relaxed both states at those spins, and followed each along the line through the minima, with closed shells kept unpolarised. Lower electronic states were searched for at both minima's structures, and not at the other points. The points take a looser SCF tolerance than the default, which moved a test's energy by under 0.2 meV. Where the carrier leaves its orbital on the defect, the difference of the two curves is extended as a straight line. Levels have Kumagai and Oba's correction (Phys. Rev. B 89, 195205), and count from that method's own band edges. The ions beyond the cell are added, as a second vibration that a point charge displaces, to the relaxation energies, Huang–Rhys factors, light, barriers and cross-sections. Cross-sections follow Alkauskas, Yan and Van de Walle (Phys. Rev. B 90, 075202), on each method's anharmonic curves. All take HSE06's electron–phonon coupling with the bands within 26 meV of the edge, uncorrected for the cell's charge, and a point charge's Sommerfeld factor at HSE06's harmonic mean mass. That analysis is by our own code. There is no spin–orbit coupling, dispersion term, vibrational entropy or narrowing of the gap by vibrations.", "lab_check": {"result": "This kind missed most of the marks that were set before it was compared with measurements. Only its levels passed. The figures are HSE06's, mostly for Si, Ge and GaN, and no gate oxide or silicon nitride was checked.", "levels": "Passed in HSE06 and DD-r²SCAN, and missed in the other two. 55 of 57 were found, and missed by 0.13 eV on average (10% of the gap), and by up to 0.67. DD-r²SCAN's missed by 0.13, HISS's by 0.18 and r²SCAN's by 0.28. Differences within a host missed by 0.14 eV, which is 90% of their mean size, though those over 0.2 eV had the right sign in 93% of pairs. The only three in oxides (Ga₂O₃ and ZnO) were all about 0.4 eV too shallow (34 to 71% of their depth). HSE06's gaps of GaN and AlN are 8% too narrow, and the other hybrids' 5 to 16% too wide. Oxides' gaps may be further off.", "relaxation_energies": "Missed. 20 were too large by 0.17 eV on average (53% of the measured mean), as an offset and not a factor, and the other hybrids' were larger still. In GaN about 0.07 eV of that comes from how the measured ones are defined. Changes within a host were good to 28%, and those over 0.1 eV had the right sign in 96% of pairs. Ten phonon energies were 37% too low, largely as they leave out the ions beyond the cell.", "light": "Missed. All 16 energies were too low, by 0.45 eV on average (17%; DD-r²SCAN's missed by 12% and HISS's by 11%) and by up to 1.3 in ZnO, though changes over 0.2 eV within a host all had the right sign. Ten widths in GaN were within 11% on average, but their order was unreliable.", "cross_sections": "Missed badly. 30 of 44 got a value. The 16 that release under three times their relaxation energy were off by a median factor of 10, and by up to 10⁵. The other 14 were off by a median factor of about 6,000, and by up to 10¹⁰ or more, nearly all too low, as were all 7 at attractive centres.", "barriers": "Missed. The cross-sections' own had a value for only 11, which missed by 0.02 eV on average, or as much as their size. Of the 16 classical barriers on the curves, 8 were under 0.1 eV, and the rest were 0.12 to 2.3 eV. So a high barrier or a small cross-section here doesn't show that the real capture is slow."}, "known_error": "A random sample, of 69 levels of 25 defects, was repeated in HSE06 in a cell about twice as large, at one k-point. In gaps over 2 eV the levels moved by 0.3% of the gap on average, the relaxation energies by 1.5% of their mean and the barriers by 5% of theirs. In narrower gaps those were 1.3%, 7% and 27%, the last mostly in a few cases. Cross-sections typically moved under twofold, but at worst by over 10⁵ (in Ge). By the later, fuller set of those repeats, about one in nine distances between the minima, and one in seven Huang–Rhys factors, moved by 10% or more. Searching 26 crossings in all coordinates changed their barriers by about 20% of their mean, and lowered 5 by over 0.1 eV. In a small cell, VASP's HSE06 repeated 172 sums of the two relaxation energies to 0.3% of their mean in the wider gaps, and to 0.5% in the narrower. In one more it ended in another electronic state, and was 55% higher. A barrier that rests on an extended curve is rough. Searching 61 defects again, with three times the random moves, found a lower state at 7 of their 183 stable charges (4%).", "definitions": "Q is the mass-weighted distance along the straight line from the higher charge's minimum (x = 0) to the lower's (x = 1). A charge's relaxation energy is its energy at the other's structure above its own minimum. Its phonon energy is from the cell's curvature along Q about that minimum, and its Huang–Rhys factor counts the phonons in its relaxation. A barrier on the curves is the least classical energy at which the two states meet, with the carrier at its band's edge. Tunnelling or a crossing off the line can make a real activation energy far lower, and a repulsive centre's field adds to it. Marcus's is (released − λ)²/4λ, for the mean relaxation energy λ, where the two are within twofold. A capture is inverted if it releases more than the final charge's relaxation energy. Light's energies are vertical ones, between the level and that band's edge. They're given where they lie in the gap and both charges keep the carrier on the defect, and don't show that it glows. A width is at half height, for a Gaussian. It takes one vibration along the line for all those in the cell, and so is narrower than they would give wherever soft and stiff ones both take part. A cross-section is for direct capture by many phonons alone, into one final structure, and is the coefficient over √(3kT/m), with the density-of-states mass. It leaves out capture through excited or hydrogen-like states, other vibrations, Auger capture and light, so a real one can be far larger. The carrier is taken to be in its band, though many oxides trap holes by themselves. A host's atom between the sites, with an empty site beside it, has sometimes just swung aside by about 1 Å, with its bonds whole. A small v is a vacancy.", "notes_with_values_in_HSE06_unless_they_name_another_method": ["In this host HSE06 traps a hole with no defect, about 0.24 eV from its band's edge. So a defect binds one only by as much as its level is deeper than that.", "Some of these results are doubtful; see the notes after them."], "band_gap_eV": {"HSE06": 4.21, "DD-r²SCAN": 5.54, "HISS": 5.39, "r²SCAN": 3.02}, "level_above_valence_band_eV": {"HSE06": 0.48, "DD-r²SCAN": 1.24, "HISS": 1.06}, "distance_between_the_minima_u½Å": {"HSE06": 2.66, "DD-r²SCAN": 2.85, "HISS": 2.92}, "longest_move_of_an_atom_Å": {"HSE06": 0.21, "DD-r²SCAN": 0.23, "HISS": 0.24}, "part_of_each_relaxation_energy_from_ions_beyond_the_cell_eV": 0.3, "states": [{"charge": 1, "net_spin_μB": 2, "structure_in_HSE06": "One Ca lies on a 6-fold site of Ga, with 6 O at 2.16 to 2.31 Å.", "relaxation_is_a_rough_one_from_an_extended_curve_in": "HSE06", "relaxation_energy_eV": {"HSE06": 0.92, "DD-r²SCAN": 1.2, "HISS": 1.32}, "phonon_energy_meV": {"HSE06": 29, "DD-r²SCAN": 31, "HISS": 31}, "Huang_Rhys_factor": {"HSE06": 25.0, "DD-r²SCAN": 33.0, "HISS": 37.0}}, {"charge": 0, "net_spin_μB": 1, "structure_in_HSE06": "One Ca lies on a 6-fold site of Ga, with 6 O at 2.18 to 2.31 Å.", "relaxation_energy_eV": {"HSE06": 1.21, "DD-r²SCAN": 1.42, "HISS": 1.5}, "phonon_energy_meV": {"HSE06": 36, "DD-r²SCAN": 36, "HISS": 37}, "Huang_Rhys_factor": {"HSE06": 29.0, "DD-r²SCAN": 35.0, "HISS": 36.0}}], "electron_capture": {"reaction": "Ca_Ga(+1) + e⁻ → Ca_Ga(0)", "centre": "attractive", "energy_released_eV": {"HSE06": 3.73, "DD-r²SCAN": 4.31, "HISS": 4.33}, "barrier_rests_on_an_extended_curve_in": "HSE06, DD-r²SCAN and HISS", "barrier_on_the_curves_eV": {"HSE06": "1.1 to 2.0, by where the extension begins"}, "Marcus's_barrier_eV": {"HSE06": 1.67, "DD-r²SCAN": 1.71, "HISS": 1.52}, "emitted_light_eV": {"HSE06": 2.52, "DD-r²SCAN": 2.88, "HISS": 2.83}, "its_width_at_0_K_eV": {"DD-r²SCAN": 0.57, "HISS": 0.59}, "absorbed_light_that_frees_the_carrier_eV": {"DD-r²SCAN": 5.51}, "doubts_on_the_cross_section": "The coupling along the line is very weak, as it is where symmetry forbids it, so other vibrations, or a band just past the edge, may carry the capture. The coupling was taken at a minimum beyond the stretch over which the curves follow one orbital, so it may be another orbital's. An attractive centre often captures much faster through its hydrogen-like states.", "direct_multiphonon_cross_section_at_300_K_cm²": {"DD-r²SCAN": "under 1e-24", "HISS": "under 1e-24"}, "in_HSE06": {"coupling_eV_per_u½Å": 0.0031, "coupling_taken_at": "Ca_Ga(+1)", "Sommerfeld_factor_at_300_K": 7.7}}, "hole_capture": {"reaction": "Ca_Ga(0) + h⁺ → Ca_Ga(+1)", "centre": "neutral", "energy_released_eV": {"HSE06": 0.48, "DD-r²SCAN": 1.24, "HISS": 1.06}, "barrier_rests_on_an_extended_curve_in": "HSE06 and DD-r²SCAN", "barrier_on_the_curves_eV": {"HSE06": 0.07, "DD-r²SCAN": 0.0, "HISS": 0.02}, "Marcus's_barrier_eV": {"HSE06": 0.08, "DD-r²SCAN": 0.0, "HISS": 0.02}, "absorbed_light_that_frees_the_carrier_eV": {"HSE06": 1.69, "DD-r²SCAN": 2.66, "HISS": 2.56}, "doubts_on_the_cross_section": "The coupling was taken at a minimum beyond the stretch over which the curves follow one orbital, so it may be another orbital's. A value over 1.1e-14 cm² passes what s-wave scattering allows at 300 K, so it only shows that the capture is very fast.", "direct_multiphonon_cross_section_at_300_K_cm²": {"HSE06": 1.7e-15, "DD-r²SCAN": 1.9e-14, "HISS": 1.1e-14}, "its_range_among_the_hybrids_in_decades": 1.0, "in_HSE06": {"coupling_eV_per_u½Å": 0.024, "coupling_taken_at": "Ca_Ga(+1)", "Sommerfeld_factor_at_300_K": 1.0, "coefficient_at_300_K_cm³_per_s": 1e-08, "cross_section_cm²": {"150 K": 1.4e-15, "450 K": 2e-15}, "its_activation_energy_near_300_K_eV": 0.01}}, "agreement_between_methods": {"the_level_lies": {"in the gap's lower half": "HSE06, DD-r²SCAN and HISS"}, "the_lower_barrier_on_the_curves_is": {"the hole's": "DD-r²SCAN and HISS"}, "the_electron's_capture_is": {"inverted": "HSE06, DD-r²SCAN and HISS"}, "the_hole's_capture_is": {"not inverted": "HSE06 and HISS", "inverted": "DD-r²SCAN"}, "range_of_λ_among_the_hybrids_as_percent_of_its_mean": 27}, "atoms_in_HSE06": {"orbital_that_takes_the_carrier": "By Löwdin's projections at x = 0.5 and one k-point, which can make like atoms differ, it has 65% on O5 (mostly p) and 12% on O9 (mostly p), and 4% on the half of the atoms that is furthest from the defect.", "bonds_and_near_distances_that_change_most_Å_from_+1_to_0": ["Ga1–O5 2.057 → 1.880", "O5–Ca1 2.310 → 2.179", "Ga2–O5 1.907 → 1.794", "Ga1–O11 1.960 → 2.068", "O9–Ga4 1.982 → 1.920", "O8–Ga3 2.090 → 2.033"], "columns": "atom | place at x = 0, in Å from the defect's middle | move to x = 1, in Å | moments at x = 0 and 1, in μB | Bader charges likewise", "nearest_atoms": ["Ca1 | 0.00 0.00 0.00 | 0.00 -0.02 0.00 | 0.01 0.00 | 1.59 1.58", "O1 | 0.42 1.77 -1.16 | 0.00 0.00 0.00 | 0.00 0.00 | -1.36 -1.37", "O2 | 2.03 -0.04 0.89 | 0.01 0.02 0.03 | 0.00 0.00 | -1.37 -1.36", "O3 | -2.24 -0.02 -0.04 | -0.01 0.00 -0.01 | 0.53 0.56 | -1.00 -0.98", "O4 | -0.17 1.65 1.56 | 0.00 0.01 0.01 | 0.00 0.00 | -1.36 -1.36", "O5 | 0.40 -1.89 -1.27 | 0.02 0.07 0.11 | 0.78 0.00 | -0.83 -1.37", "O6 | -0.17 -1.72 1.53 | 0.00 0.01 0.04 | 0.00 0.00 | -1.35 -1.36", "Ga1 | -0.05 -3.22 0.24 | 0.02 0.10 -0.12 | 0.01 0.00 | 2.05 2.05", "O7 | -2.46 -0.01 2.27 | -0.01 0.00 0.01 | 0.37 0.34 | -1.11 -1.13", "Ga2 | -0.21 -1.59 -3.05 | 0.06 -0.01 0.20 | 0.01 0.00 | 1.98 1.97", "O8 | 1.86 -3.10 0.80 | 0.01 -0.01 0.02 | 0.01 0.00 | -1.35 -1.35", "O9 | 2.67 -3.02 -2.24 | 0.10 -0.05 -0.04 | 0.09 0.00 | -1.29 -1.34", "O10 | 2.77 3.02 -2.29 | 0.01 0.01 0.00 | 0.00 0.00 | -1.33 -1.33", "O11 | -0.22 -4.64 1.57 | 0.00 0.02 -0.04 | 0.00 0.00 | -1.35 -1.35", "Ga3 | 1.71 -4.60 2.24 | -0.01 0.02 -0.03 | 0.00 0.00 | 2.05 2.05", "Ga4 | 3.04 -4.57 -3.42 | 0.03 -0.01 -0.01 | 0.00 0.00 | 2.05 2.05"]}, "curves_in_HSE06": {"columns": "x | Q in u½Å | the cell's energy in eV above its own minimum, of Ca_Ga(+1) | of Ca_Ga(0). Brackets mark a point that the curve leaves out, as one charge's electrons are changing their state there or before it, and a dash one that wasn't obtained.", "points": ["-1.91 | -5.08 | 2.599 | –", "-1.39 | -3.71 | 1.396 | –", "-0.91 | -2.41 | 0.596 | –", "-0.44 | -1.18 | 0.143 | (1.280)", "0.00 | 0.00 | 0.000 | (0.911)", "0.25 | 0.66 | 0.045 | 0.562", "0.50 | 1.33 | 0.175 | 0.259", "0.75 | 1.99 | 0.363 | 0.067", "1.00 | 2.66 | (0.517) | 0.000", "1.37 | 3.63 | (0.702) | 0.153", "1.72 | 4.56 | – | 0.616", "2.07 | 5.49 | – | 1.416", "2.42 | 6.43 | – | 2.617"]}, "host_crystal": {"primitive_cell_Å": ["0.0000 3.0398 0.0000", "-1.3888 0.0000 5.6410", "6.1283 -1.5199 0.0022"], "supercell_matrix": [[-2, -2, -1], [-4, 1, 0], [1, -1, -2]], "nearest_image_Å": 12.6, "means_over_directions_in_r²SCAN": {"optical_permittivity": 3.78, "static_permittivity": 11.0, "mean_longitudinal_optical_phonon_meV": 80}, "masses_of_one_band_and_valley_in_HSE06": {"electron": {"density_of_states": 0.27, "harmonic_mean": 0.27}, "hole": {"density_of_states": 3.7, "harmonic_mean": 3.6}}}, "notes_on_the_results": {"notes_with_values_in_HSE06_unless_they_name_another_method": ["This Ca_Ga(0) lies 0.03 eV above the lowest that was found at that charge. The level between the two charges' lowest states is at 0.45 eV from the valence band's edge.", "In HSE06 the range of the electron's barrier includes an extension from a point at which two orbitals seem to mix, which tends to be too high.", "In HSE06 and DD-r²SCAN the carrier changes its orbital on the defect between the minima. The curves keep to one orbital, so barriers beyond that change are less sure.", "In r²SCAN a carrier spread over the cell on relaxing, so there are no values."]}, "run_times": ["HSE06 relaxation and search for lower electronic states in our DFT code, 3 runs (170 atoms): 30 to 42 s each on one H100.", "HSE06 in our DFT code: both charges' relaxations, the points of both curves, and the searches for lower electronic states (170 atoms): 266 s on one H100.", "HSE06 relaxation of the perfect supercell, and band edges in the primitive cell, in our DFT code (170 atoms): 19 s on one H200.", "HSE06 electron–phonon couplings with the band edges in our DFT code (170 atoms): 207 s on one H100.", "DD-r²SCAN in our DFT code: both charges' relaxations, the points of both curves, and the searches for lower electronic states (170 atoms): 407 s on one H100.", "DD-r²SCAN relaxation of the perfect supercell, and band edges in the primitive cell, in our DFT code (170 atoms): 17 s on one H200.", "HISS in our DFT code: both charges' relaxations, the points of both curves, and the searches for lower electronic states (170 atoms): 341 s on one H100.", "HISS relaxation of the perfect supercell, and band edges in the primitive cell, in our DFT code (170 atoms): 51 s on one H200.", "r²SCAN in our DFT code: both charges' relaxations, the points of both curves, and the searches for lower electronic states (170 atoms): 1,361 s on 32 vCPUs (AMD EPYC 9755).", "r²SCAN relaxation of the perfect supercell, and band edges in the primitive cell, in our DFT code (170 atoms): 20 s on 32 vCPUs (AMD EPYC)."]}